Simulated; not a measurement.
{"formula": "Y2Mn2C3", "space_group": "C2/m", "property": "magnetic ordering temperature, exchange couplings and magnons", "method": {"name": "r²SCAN linear response, with a classical Monte Carlo", "program": "The DFT code and UppASD 6.0.2"}, "notes": ["The spins are turned slightly, with all the electrons free to relax, and the energy is mapped on E = −Σ J e·e over pairs of unit vectors, so a positive J favours parallel spins.", "The Curie–Weiss temperature is much rougher than an ordering temperature, and can have the wrong sign where couplings compete.", "A coupling's neighbours are the number of such pairs that an atom of its first site has, on average.", "The remaining notes are on the crystal's structure and ground state.", "r²SCAN can give a metal moments that are too large, or that the real one lacks, and can choose the wrong order."], "caution": "Some of these results are doubtful; see the notes after them.", "values": {"neel_temperature_K": 559, "mean_field_temperature_K": 829, "curie_weiss_temperature_K": -160, "model_keeps_the_order": true, "magnon_bandwidth_meV": 397, "fastest_magnon_speed_km_per_s": 87, "slowest_magnon_speed_km_per_s": 43, "mean_spins_with_what_they_induce_μB": {"Mn": 1.49}, "chief_couplings": [{"pair": "Mn–Mn", "distance_Å": 2.48, "neighbours": 2, "spins": "opposed", "J_meV": -45.2}, {"pair": "Mn–Mn", "distance_Å": 3.36, "neighbours": 2, "spins": "parallel", "J_meV": 29.2}, {"pair": "Mn–Mn", "distance_Å": 3.66, "neighbours": 1, "spins": "opposed", "J_meV": -26.5}, {"pair": "Mn–Mn", "distance_Å": 4.97, "neighbours": 2, "spins": "opposed", "J_meV": -11.2}, {"pair": "Mn–Mn", "distance_Å": 4.97, "neighbours": 2, "spins": "opposed", "J_meV": -3.2}, {"pair": "Mn–Mn", "distance_Å": 5.43, "neighbours": 4, "spins": "parallel", "J_meV": 1.5}, {"pair": "Mn–Mn", "distance_Å": 5.48, "neighbours": 1, "spins": "opposed", "J_meV": 5.4}, {"pair": "Mn–Mn", "distance_Å": 5.72, "neighbours": 4, "spins": "parallel", "J_meV": -2.4}]}, "structure": {"cell": {"a": 10.329, "b": 3.363, "c": 6.19, "beta": 123.27}, "sites": [["Y", "4i", 0.4265, 0, 0.6664], ["Mn", "4i", 0.1995, 0, 0.0826], ["C", "2a", 0, 0, 0], ["C", "4i", 0.1922, 0, 0.7433]], "relaxed_in": "r²SCAN", "starting_structure": "a calculated one from the Open Quantum Materials Database"}, "ground_state": {"method": "r²SCAN", "program": "dft", "energy_above_hull_meV_per_atom": 59, "magnetic_order": "antiferromagnetic"}, "notes_on_the_results": {"notes": ["In this calculation it is a metal.", "All of one atom's couplings add up to: Mn +214 meV. In such a sum each counts as positive where it favours this order. The model fades them out between 12 and 24 Å, and each sum is of the faded ones, though the chief couplings are given whole. In the model, parallel spins lie 128 meV per spin above this order, with the structure held.", "In the model this order is stable against every small turn, so no spiral, canting or other order lies lower.", "The magnons are from linear spin-wave theory without anisotropy. The higher magnons would be broadened by the electrons' spin flips.", "The response is on a k-mesh of 1,080 points, with a smearing of 0.1 eV.", "A metal's distant couplings converge slowly. In our test on 142 metals of up to 16 atoms, by the force theorem, a k-mesh 1.5 times as fine, with the couplings faded out by 36 Å, changed the mean-field temperature by a median 1%. It changed those stiffnesses and magnon speeds that we would give as values by a median 3%, and one in ten by over 14%, and it reversed the order's stability against small turns in 9 of the metals.", "The remaining notes are on the crystal's structure and ground state.", "Another structure of this formula, one built by analogy with a form of Y₂Cr₂C₃, in space group C2/m too but with its atoms arranged differently, lies 31 meV per atom below the crystal."]}, "run_times": {"this_property": ["r²SCAN single point (7 atoms, 192 k-points, spin-polarised, light settings): 14 s on 4 vCPUs (Intel Xeon).", "r²SCAN single point with exchange couplings (7 atoms, 1,080 k-points, spin-polarised): 6.6 min on 8 vCPUs (Intel Xeon).", "UppASD, classical Heisenberg Monte Carlo temperature scan with the model's ground state and spin waves (2 spins and 1,280 couplings per cell, supercells of some thousands of spins): 4.5 min on 4 vCPUs (AMD EPYC).", "Together these used 72 vCPU-minutes."]}}